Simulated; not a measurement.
{"formula": "NaAuGa3", "space_group": "I4mm", "property": "Bader charges", "method": {"name": "r²SCAN, with Bader's analysis of the density", "program": "our DFT code", "known_error": "In our tests on over 100 crystals, our DFT code's and VASP's mean charges of an element differed by 0.01 e in the median, and by about 0.3 e at most, in perchlorates, where our DFT code's match a calculation with all the electrons."}, "notes": ["Sites are numbered by element in the order of the structure's list, and are given only where an element's atoms differ by 0.05 e or more.", "A Bader charge is not an oxidation state: in a salt it's usually smaller, and in an alloy it also counts how the atoms share the space.", "Our own script averages the atoms' charges, and gives any maximum of the density on a bond between two like atoms of a non-metal or metalloid to those atoms.", "Electrons between the atoms, as in an electride, count as an atom's unless the density has a maximum there.", "The values leave out spin–orbit coupling."], "values": {"mean_charges_e": {"Na": 0.83, "Au": -1.06, "Ga": 0.08}, "charges_of_unlike_sites_e": {"Ga1": -0.13, "Ga2": 0.18}, "mean_basin_volumes_Å3": {"Na": 9.5, "Au": 29.6, "Ga": 19.9}}, "structure": {"cell": {"a": 4.155, "c": 11.425}, "sites": [["Na", "2a", 0, 0, 0], ["Au", "2a", 0, 0, 0.3975], ["Ga", "2a", 0, 0, 0.6172], ["Ga", "4b", 0, 0.5, 0.2556]], "relaxed_in": "r²SCAN", "starting_structure": "a calculated one from the Alexandria database"}, "ground_state": {"method": "r²SCAN", "program": "our DFT code", "energy_above_hull_meV_per_atom": 23, "magnetic_order": "none"}, "run_times": {"this_property": ["Our DFT code, r²SCAN single point with Bader charges (5 atoms, 864 k-points): 11 s on 4 vCPUs (AMD EPYC)."]}}